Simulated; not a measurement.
{"formula": "DyAl3", "space_group": "R-3m", "property": "orbital make-up of the electronic states", "method": {"name": "r²SCAN, with Löwdin's projections of the states", "program": "our DFT code", "known_error": "In our tests on 61 crystals, our DFT code and VASP agreed within 0.05 eV on a centre and 1 point on a share nine times in ten, but another choice of orbitals often changes a share by 10 to 60% of itself, and typically moves a centre by 0.1 eV, or by 0.3 for an early metal's d and 0.7 for a metal's p."}, "notes": ["Our DFT code projects the states on free atoms' orbitals, made orthogonal by Löwdin's method, and our own script averages over energy, so counts and shares are approximate.", "A shell's centre is the mean energy of the middle 80% of its filled states, over all its element's atoms, and its marks are the means around their 10% and 90% points. Its count includes its share of the bonds, so a formally empty shell has one too.", "Energies are from the Fermi level, and states are counted down to −17 eV. A shell may have gaps between its marks, so its centre is a mean and needn't be a level. Weight in a distant band can pull a mark far out, and the centre too.", "Densities of states are of both spins, and are converged to about 5%, except beside narrow peaks and in dips. Those at the Fermi level are averaged over about 0.1 eV, so beside a steep edge they take in its tail.", "The rest of the states lies in shells that aren't named, such as most elements' outer s, or in no orbital, as between the atoms. Most metals' empty p shells aren't projected on, so their neighbours' counts and shares take in part of that weight.", "The d shell of Dy is wide enough to take in part of the neighbours' states, so its weight in the filled states and at the Fermi level can be too high.", "The remaining notes are on the crystal's structure and ground state.", "Dy is calculated as trivalent, with its 4f electrons held in the core, so their moment and levels are left out. Its PAW file is pslibrary's, regenerated with an added f projector that was set by agreement with VASP."], "caution": "The crystal's structure or ground state is in some doubt; see the notes after the results.", "structure": {"cell": {"a": 6.075, "c": 35.751}, "sites": [["Dy", "3a", 0, 0, 0], ["Dy", "6c", 0, 0, 0.1309], ["Dy", "6c", 0, 0, 0.4001], ["Al", "9e", 0.5, 0, 0], ["Al", "18h", 0.1488, 0.8512, 0.7328], ["Al", "18h", 0.1635, 0.8365, 0.1998]], "relaxed_in": "r²SCAN", "starting_structure": "a calculated one from the Materials Project"}, "values": {"filled_shells": {"Dy 5d": {"electrons_per_atom": 2.7, "centre_eV": -2.43, "lower_mark_eV": -5.6, "upper_mark_eV": -0.6}, "Al 3p": {"electrons_per_atom": 2.0, "centre_eV": -3.25, "lower_mark_eV": -7.2, "upper_mark_eV": -0.9}}, "states_at_the_fermi_level_per_eV_per_atom": 0.27, "mean_states_per_eV_per_atom_in_ranges_from_the_fermi_level": {"−1.5 to 0 eV": 0.37, "−0.3 to 0 eV": 0.28, "0 to 0.3 eV": 0.25, "0 to 1.5 eV": 0.37}, "shares_at_the_fermi_level_percent": {"Al 3p": 48, "Dy 5d": 37, "the rest": 15}, "states_at_the_fermi_level_per_eV_per_atom_of_its_element": {"Dy 5d": 0.4, "Al 3p": 0.18}}, "ground_state": {"method": "r²SCAN", "program": "our DFT code", "energy_above_hull_meV_per_atom": 8, "magnetic_order_without_4f_moments": "none"}, "notes_on_the_results": {"notes": ["Within 1.5 eV of the Fermi level the density of states, per eV and atom and averaged over about 0.1 eV, is highest (0.58) at the lower end of that range. Within 1.5 eV of the Fermi level it is lowest (0.23) at +0.35 eV.", "The remaining notes are on the crystal's structure and ground state.", "The crystal lies 8 meV per atom above another structure of this formula, one from the Materials Project in space group P6_3/mmc."]}, "run_times": {"this_property": ["Our DFT code, r²SCAN single point with density of states (20 atoms, 7×7×7 k-mesh, 13×13×13 k-mesh for the density of states): 41 s on 16 vCPUs (AMD EPYC)."]}}